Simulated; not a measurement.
{"property": "core-level binding energies and their shifts (XPS)", "surface": "hydroxylated hexagonal La₂O₃(0001), with 10.0 OH per nm²", "species": "What this step leaves on the surface.", "step": "Later ligand exchange, on hydroxylated hexagonal La₂O₃(0001), with 10.0 OH per nm²: first ZrCp(NMe₂)₃ binds at O–H and loses NMe₂ as HNMe₂; and in this step the grafted group loses NMe₂ as HNMe₂ to another O–H", "equation": "O–H* + O–Zr(C₅H₅)(NMe₂)₂* → (O)₂Zr(C₅H₅)(NMe₂)* + HNMe₂", "notation": "A star marks what is bound to the surface. The atoms before a grafted atom count the surface's hydrogens that its ligands have taken, and it may be bonded to more. Cp is cyclopentadienyl and NMe₂ is dimethylamido.", "molecules": ["ZrCp(NMe₂)₃, (cyclopentadienyl)tris(dimethylamido)zirconium", "HNMe₂, dimethylamine"], "structure_from": "r²SCAN+rVV10 in our DFT code relaxed it, after a search with a learned potential. In that functional the step's energy is -0.08 eV, where a negative one is downhill. That doesn't show that the step occurs, and the product may have lower forms.", "series": ["Core levels after a step on several surfaces: first ZrCp(NMe₂)₃ binds at X–H and loses NMe₂ as HNMe₂; and in this step the grafted group loses NMe₂ as HNMe₂ to another X–H, changing the surface", "Core levels after a step on hydroxylated hexagonal La₂O₃(0001), with 10.0 OH per nm²: first M(C₅H₅)(NMe₂)₃ binds at O–H and loses NMe₂ as HNMe₂; and in this step the grafted group loses NMe₂ as HNMe₂ to another O–H, changing the central atom M", "Core levels after a step on hydroxylated hexagonal La₂O₃(0001), with 10.0 OH per nm²: first a precursor of Zr binds at O–H and loses NMe₂ as HNMe₂; and in this step the grafted group loses NMe₂ as HNMe₂ to another O–H, changing the rest of the precursor", "Core levels after a step on hydroxylated hexagonal La₂O₃(0001), with 10.0 OH per nm²: ZrCp(NMe₂)₃ loses one NMe₂ after another, the first as it arrives from the gas, changing the number of ligands already lost"], "slab": "The slab was cut from the bulk crystal, with 2 layers of five planes, of which the lowest is held. Water was split on it, at places that were sought with the learned potential PET-MAD and ranked in r²SCAN+rVV10. Its top layer is an oxyhydroxide, with one OH in twelve buried. Its back is bare and relaxed. Here its cell has 60 O, 36 La, 21 H, Zr, 7 C and N in all, on 1.20 nm², which makes 0.83 of the added species per nm². The ending has many forms. This is the lowest that a search found in this cell, and an adsorbate may bring about a lower one. The clean face is metastable, as a rearranged form of a slab of 108 atoms lies about 0.2 eV lower in r²SCAN+rVV10.", "definition": "A binding energy is the energy that takes one electron out of that atom's core shell, with the other electrons relaxed and the nuclei held, as in the main line of an X-ray photoelectron spectrum (XPS). It counts from the clean face's vacuum level, with the substrate's own lines held where they are on the clean face, as spectra are aligned in practice. A measured spectrum counts from the sample's Fermi level, and so lies several eV lower, so it's the distances between the lines here, the substrate's included, that compare with one. A shift is this line less the other, so that a positive one is a higher binding energy. Its initial-state part is the change in the depth of the shell's Kohn–Sham level without a hole, and its final-state part is the rest, which is negative where the hole is better screened. Satellites, multiplets and vibrations are left out.", "method": "Plane-wave PAW DFT in VASP 6.6.1, in r²SCAN, HSE06 and PBEsol, all on that one structure, with a cutoff of 450 eV, real-space projectors, Gaussian smearing of 0.05 eV, the Γ point, and the Coulomb kernel cut off across the vacuum. The PAW files are O, La, H, Zr_sv, C and N_GW. Each energy is the difference of two self-consistent total energies, with and without the hole (ΔSCF). The hole is spherical and has no spin, and the rest of the core is frozen. The runs have no spin. The electron leaves the slab. Our own classical correction turns the thin slab, with a hole in every cell, into a thick solid with one hole. It treats the hole as a charge in a layered dielectric (after Komsa and Pasquarello, Phys. Rev. Lett. 110, 095505, 2013), whose permittivity is the slab's own answer to a field in r²SCAN. With a hole the bands' fillings are held, with few or no empty bands, so VASP's warnings of too few bands and of their order are expected. The energy is minimised until a step gains under 3 meV, or for at most 16 steps (twice, if those still gain over 30), in PBEsol from the ground state's orbitals, and then in each other functional from the last one's. That aims at the state which grows out of the ground state, though where the hole pulls an empty level down, electrons can drift into it. Charges are Bader's, from critic2, and count the hole's own. They're only a rough guide to a shift, since a hole makes its atom's basin swell, and the border between two atoms of one element moves easily. So a species' gain of Bader electrons overstates what the hole draws from the slab, most of all where its atom is bonded to the surface. A bond here is a distance within about 0.4 Å of the sum of two covalent radii.", "scale": "The calculation gives only differences, so each functional is made to match one measured line of each element, which no shift depends on: Zr 3d5/2 at 178.8 eV from the Fermi level in zirconium (as given by the X-Ray Data Booklet), with HSE06 made to match r²SCAN on ZrCl4 gas instead; N 1s at 405.52 eV in NH3 gas (as given by Jana and Herbert, 2023); C 1s at 290.84 eV in CH4 gas (as given by Wang and Chong, 2025); O 1s at 539.9 eV in H2O gas (as given by Ozaki et al., 2016). ", "known_errors": "Our lab check was on OH, water and small molecules on oxides, half of them on TiO₂. r²SCAN missed 14 measured shifts between two lines of one element in one sample by 0.30 eV on average, or 11% of their mean size (HSE06 by 0.31 eV and PBEsol by 0.29 eV), and by 1.1 at most, and had the right sign in 14 of the 14 of 0.2 eV or more. It missed 4 distances between lines of unlike elements by 0.34 eV on average, or 0.16% (HSE06 by 0.26 eV and PBEsol by 0.53 eV), and by 0.5 at most. That met our own marks. It had no case like this one, with such a species on this sort of substrate, so these values' errors may be larger. A transition metal's own line in a compound is less sure: r²SCAN missed 6 measured shifts of Ti, Cr, Fe and Co between gases by 0.45 eV on average, or 18% (HSE06 by 0.30 eV). The scale of Zr is set in a metallic crystal, and carries over to other materials less well. On such scales r²SCAN's binding energies of gases were off from measurements by -0.1 to +0.1 eV for Sn, -1.2 to -0.3 eV for Ti, -1.1 to -0.3 eV for Cr, +0.3 to +0.4 eV for Fe and +0.2 to +0.9 eV for Co (at most 0.3%), and no other element was tested. A distance between such a line and another element's has that error too, and shifts between like compounds should be surer. On the molecules by which we chose the PAW files, r²SCAN's shifts differed on average from those of all-electron PySCF, whose whole core relaxes, by 0.05 eV for Zr (2%; 4 molecules; 0.05 eV in the final-state part alone), 0.04 eV for N (1%; 8 molecules; 0.02 eV in the final-state part alone), 0.05 eV for C (1%; 10 molecules; 0.03 eV in the final-state part alone) and 0.03 eV for O (2%; 8 molecules; 0.05 eV in the final-state part alone). In tests on a few insulators and semiconductors, a line moved by 0.03 eV on average and 0.16 at most with the holes twice as far apart, at the same coverage (21 holes, in PBEsol); by 0.03 eV on average and 0.10 at most with a thicker slab (9 holes, in PBEsol); by 0.01 eV on average and 0.08 at most with a finer k-mesh (15 holes, in PBEsol); by 0.03 eV on average and 0.13 at most with a cutoff of 600 eV and exact projectors (9 holes, in r²SCAN). Between our thin slabs of one compound, the distance of the substrate's own lines from each other varies by up to about 0.4 eV (0.7 in SrTiO₃). No shift of a surface species from a free molecule was checked against measurements, and such a one also has the error of the face's vacuum level. The lines are for this coverage, and include the field of the species in the other cells. In three PBEsol tests outside metals, a quarter of the coverage moved a line by 0.14 to 0.37 eV, or 14 to 27% of the species' change to the vacuum level. A line also depends on its structure: bonds 0.02 Å shorter moved one molecule's Hf 4f by 0.22 eV.", "doubts_on_the_structure": ["Each line's atom is described by its bonds in the structure that was used."], "not_calculated": "La's line, which charge transfer splits in two.", "substrate": {"about": "Its own lines are of a hole on one atom near the clean slab's middle, which is only 6 Å under its outermost atoms, moved by their initial-state shifts to the mean of that element's atoms there.", "doubt": "The energy of the hole in O was slow to settle, so such a line, and the shifts from it, are less sure.", "binding_energy_eV": {"O 1s": {"r²SCAN": 532.08, "HSE06": 532.0, "PBEsol": 532.34}}, "standard_deviation_of_those_atoms'_levels_in_r²SCAN_eV": {"O": 0.11}, "electronic_permittivity_in_the_slab's_middle_in_r²SCAN": 4.2, "change_of_the_vacuum_level_from_the_clean_face's_in_r²SCAN_eV": 0.75}, "lines": [{"line": "Zr 3d5/2", "atom": "Zr1", "which_is": "Zr in C7H11NZr, bonded to N and 5 C, and to 3 O of the surface", "atoms_like_it_with_itself": 1, "bond_lengths_ang": {"N": [2.26], "C": [2.64, 2.65, 2.65, 2.65, 2.66], "surface O": [1.94, 1.97, 2.25]}, "height_over_the_clean_face's_outermost_heavy_atom_ang": 1.1, "doubt": "Its energy was slow to settle, as La₂O₃'s is without a hole too, and so is a little less sure.", "binding_energy_eV": {"r²SCAN": 184.21, "HSE06": 184.15, "PBEsol": 183.92}, "shifts": [{"from": "free ZrCp(NMe2)3's Zr bonded to 3 N and 5 C", "eV": {"r²SCAN": -1.25, "HSE06": -1.24, "PBEsol": -1.27}, "initial-state_part_in_r²SCAN_eV": -0.65, "final-state_part_in_r²SCAN_eV": -0.6}], "in_r²SCAN": {"bader_charge_without_and_with_the_hole_e": [2.43, 2.4], "species'_gain_of_bader_electrons_with_the_hole": 0.55, "correction_for_the_hole's_images_already_included_eV": 3.31}}, {"line": "N 1s", "atom": "N2", "which_is": "N in C7H11NZr, bonded to 2 C and Zr", "atoms_like_it_with_itself": 1, "bond_lengths_ang": {"C": [1.45, 1.45], "Zr": [2.26]}, "hydrogen_bonds": ["accepted from O, 1.89 Å from the H"], "height_over_the_clean_face's_outermost_heavy_atom_ang": 1.5, "doubt": "Its energy was slow to settle, as La₂O₃'s is without a hole too, and so is a little less sure.", "binding_energy_eV": {"r²SCAN": 400.96, "HSE06": 401.01, "PBEsol": 401.13}, "shifts": [{"from": "free ZrCp(NMe2)3's N bonded to 2 C and Zr (the mean of 3 such atoms, at 402.79 eV in r²SCAN, which lie from 402.59 to 402.92)", "eV": {"r²SCAN": -1.83, "HSE06": -1.8, "PBEsol": -1.86}, "initial-state_part_in_r²SCAN_eV": -1.05, "final-state_part_in_r²SCAN_eV": -0.78}], "in_r²SCAN": {"bader_charge_without_and_with_the_hole_e": [-1.27, -1.21], "species'_gain_of_bader_electrons_with_the_hole": 0.2, "correction_for_the_hole's_images_already_included_eV": 3.35}}, {"line": "C 1s", "atom": "C3", "which_is": "C in C7H11NZr, bonded to 3 H and N", "atoms_like_it_with_itself": 2, "bond_lengths_ang": {"H": [1.09, 1.1, 1.11], "N": [1.45]}, "height_over_the_clean_face's_outermost_heavy_atom_ang": 2.1, "doubt": "Its energy was slow to settle, as La₂O₃'s is without a hole too, and so is a little less sure.", "binding_energy_eV": {"r²SCAN": 289.01, "HSE06": 289.05, "PBEsol": 288.94}, "shifts": [{"from": "free ZrCp(NMe2)3's C bonded to 3 H and N", "eV": {"r²SCAN": -1.8, "HSE06": -1.75, "PBEsol": -1.86}, "initial-state_part_in_r²SCAN_eV": -0.81, "final-state_part_in_r²SCAN_eV": -0.99}], "in_r²SCAN": {"bader_charge_without_and_with_the_hole_e": [0.33, -0.76], "species'_gain_of_bader_electrons_with_the_hole": 0.14, "range_of_the_like_atoms'_initial-state_shifts_from_this_one_eV": [0.0, 0.09], "correction_for_the_hole's_images_already_included_eV": 3.4}}, {"line": "C 1s", "atom": "C4", "which_is": "C in C7H11NZr, bonded to H, 2 C and Zr", "atoms_like_it_with_itself": 5, "bond_lengths_ang": {"H": [1.08], "C": [1.41, 1.41], "Zr": [2.65]}, "height_over_the_clean_face's_outermost_heavy_atom_ang": 3.5, "doubt": "Its energy was slow to settle, as La₂O₃'s is without a hole too, and so is a little less sure.", "binding_energy_eV": {"r²SCAN": 288.17, "HSE06": 288.28, "PBEsol": 288.19}, "shifts": [{"from": "free ZrCp(NMe2)3's C bonded to H, 2 C and Zr", "eV": {"r²SCAN": -1.66, "HSE06": -1.66, "PBEsol": -1.7}, "initial-state_part_in_r²SCAN_eV": -0.93, "final-state_part_in_r²SCAN_eV": -0.73}], "in_r²SCAN": {"bader_charge_without_and_with_the_hole_e": [-0.12, -1.28], "species'_gain_of_bader_electrons_with_the_hole": 0.2, "range_of_the_like_atoms'_initial-state_shifts_from_this_one_eV": [-0.03, 0.1], "correction_for_the_hole's_images_already_included_eV": 3.56}}, {"line": "O 1s", "atom": "O5", "which_is": "surface O bonded to H and 2 La, and to Zr of the species", "atoms_like_it_with_itself": 1, "bond_lengths_ang": {"H": [0.96], "La": [2.51, 2.53], "species Zr": [2.25]}, "hydrogen_bonds": ["donated to O, 2.15 Å from the H"], "height_over_the_clean_face's_outermost_heavy_atom_ang": -0.1, "doubt": "Its energy was slow to settle, as La₂O₃'s is without a hole too, and so is a little less sure.", "binding_energy_eV": {"r²SCAN": 534.63, "HSE06": 534.62, "PBEsol": 534.64}, "shifts": [{"from": "the substrate's own line", "eV": {"r²SCAN": 2.55, "HSE06": 2.62, "PBEsol": 2.3}, "initial-state_part_in_r²SCAN_eV": 1.37, "final-state_part_in_r²SCAN_eV": 1.18}], "in_r²SCAN": {"bader_charge_without_and_with_the_hole_e": [-1.36, -0.89], "correction_for_the_hole's_images_already_included_eV": 3.15}}, {"line": "O 1s", "atom": "O6", "which_is": "surface O bonded to 3 La, and to Zr of the species", "atoms_like_it_with_itself": 1, "bond_lengths_ang": {"La": [2.55, 2.67, 3.12], "species Zr": [1.94]}, "height_over_the_clean_face's_outermost_heavy_atom_ang": -0.1, "doubt": "Its energy was slow to settle, as La₂O₃'s is without a hole too, and so is a little less sure.", "binding_energy_eV": {"r²SCAN": 532.65, "HSE06": 532.56, "PBEsol": 532.82}, "shifts": [{"from": "the substrate's own line", "eV": {"r²SCAN": 0.57, "HSE06": 0.55, "PBEsol": 0.48}, "initial-state_part_in_r²SCAN_eV": 0.4, "final-state_part_in_r²SCAN_eV": 0.17}], "in_r²SCAN": {"bader_charge_without_and_with_the_hole_e": [-1.29, -0.8], "correction_for_the_hole's_images_already_included_eV": 3.2}}, {"line": "O 1s", "atom": "O7", "which_is": "surface O bonded to 2 La, and to Zr of the species", "atoms_like_it_with_itself": 1, "bond_lengths_ang": {"La": [2.46, 2.46], "species Zr": [1.97]}, "height_over_the_clean_face's_outermost_heavy_atom_ang": -0.1, "doubt": "Its energy was slow to settle, as La₂O₃'s is without a hole too, and so is a little less sure.", "binding_energy_eV": {"r²SCAN": 532.44, "HSE06": 532.37, "PBEsol": 532.63}, "shifts": [{"from": "the substrate's own line", "eV": {"r²SCAN": 0.36, "HSE06": 0.37, "PBEsol": 0.29}, "initial-state_part_in_r²SCAN_eV": 0.16, "final-state_part_in_r²SCAN_eV": 0.2}], "in_r²SCAN": {"bader_charge_without_and_with_the_hole_e": [-1.3, -0.8], "correction_for_the_hole's_images_already_included_eV": 3.17}}], "agreement_of_the_functionals": {"shifts_whose_sign_they_agree_on": 7, "shifts_whose_sign_they_disagree_on": 0, "their_mean_span": "0.10 eV, or 7% of the shifts' mean size"}, "clean_face's_top_atoms'_binding_energies_in_r²SCAN_eV": ["O bonded to H and 2 La, 0.0 Å deep: 534.17", "O bonded to H and 3 La, 0.3 Å deep: 534.66", "O bonded to 4 La, 2.4 Å deep: 532.16", "O bonded to 6 La, 3.3 Å deep: 531.82", "O bonded to 5 La, 3.2 Å deep: 531.90"], "structure": {"about": "In Å, with z along the outward normal. The atoms with lines are numbered, and the rest of the species and the slab's nearest atoms follow.", "cell_ang": [[11.786, 0.0, 0.0], [-5.893, 10.207, 0.0], [0.0, 0.0, 26.0]], "atoms": ["Zr1 0.00 0.00 0.00", "N2 1.98 -0.99 0.42", "C3 1.97 -2.33 0.98", "C4 -0.19 1.09 2.40", "O5 -1.55 1.16 -1.14", "O6 -0.46 -1.49 -1.16", "O7 1.08 1.17 -1.16", "C -1.44 1.29 1.80", "C -0.03 -0.30 2.63", "C -1.20 -0.95 2.18", "C -2.07 0.03 1.65", "H -1.86 2.25 1.50", "H 0.53 1.86 2.66", "H 0.82 -0.77 3.09", "H -1.38 -2.01 2.20", "H -3.05 -0.14 1.23", "C 2.95 -0.17 1.14", "H 2.79 -0.17 2.23", "H 3.99 -0.51 0.99", "H 2.88 0.87 0.80", "H 1.18 -2.92 0.51", "H 2.93 -2.86 0.82", "H 1.79 -2.34 2.07", "H -2.43 1.39 -0.82", "H 3.34 -1.58 -0.75", "H 3.85 0.75 -0.93", "H 1.89 -5.07 -0.32", "La 1.99 -0.44 -2.79", "La -0.18 2.43 -2.85", "La -2.29 -0.53 -2.84", "La -0.20 -3.75 -2.30", "H -4.00 -1.88 -0.45", "H -4.43 0.51 -0.87", "H 1.51 3.73 -0.96", "O 3.89 -1.89 -1.50", "H -1.96 3.86 -0.95", "O 1.67 -4.99 -1.25", "O -4.33 0.96 -1.71", "O 4.09 0.94 -1.84", "O -1.86 3.97 -1.90", "O 1.44 4.03 -1.87", "O -0.17 0.11 -3.66", "O -1.90 -2.73 -3.49", "O 1.55 -2.66 -3.41", "O 2.10 1.85 -4.22", "O -2.48 1.85 -4.23", "O -4.10 -1.85 -1.40"]}, "run_times": ["the ground state of a slab in VASP, in PBEsol and then r²SCAN and then HSE06, with its answer to a field (126 atoms): 4,199 s on 16 vCPUs (AMD EPYC).", "a core hole of a slab in VASP, in PBEsol and then r²SCAN and then HSE06, 7 runs (126 atoms): 1,791 to 3,776 s each on 16 vCPUs (AMD EPYC, Intel Xeon)."]}